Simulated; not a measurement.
{"formula": "BaPd12Ge6", "space_group": "R-3m", "property": "Bader charges", "method": {"name": "r²SCAN, with Bader's analysis of the density", "program": "our DFT code", "known_error": "In our tests on over 100 crystals, our DFT code's and VASP's mean charges of an element differed by 0.01 e in the median, and by about 0.3 e at most, in perchlorates, where our DFT code's match a calculation with all the electrons."}, "notes": ["Sites are numbered by element in the order of the structure's list, and are given only where an element's atoms differ by 0.05 e or more.", "A Bader charge is not an oxidation state: in a salt it's usually smaller, and in an alloy it also counts how the atoms share the space.", "Our own script averages the atoms' charges, and gives any maximum of the density on a bond between two like atoms of a non-metal or metalloid to those atoms.", "Electrons between the atoms, as in an electride, count as an atom's unless the density has a maximum there."], "values": {"mean_charges_e": {"Ba": 1.41, "Pd": -0.31, "Ge": 0.39}, "charges_of_unlike_sites_e": {"Pd1": -0.37, "Pd2": -0.25}, "mean_basin_volumes_Å3": {"Ba": 27.2, "Pd": 18.3, "Ge": 14.0}}, "structure": {"cell": {"a": 11.465, "c": 8.711}, "sites": [["Ba", "3a", 0, 0, 0], ["Pd", "18g", 0.3733, 0, 0.5], ["Pd", "18h", 0.0907, 0.9093, 0.3528], ["Ge", "18h", 0.1448, 0.8552, 0.6102]], "relaxed_in": "r²SCAN", "starting_structure": "a calculated one from the Alexandria database"}, "ground_state": {"method": "r²SCAN", "program": "our DFT code", "energy_above_hull_meV_per_atom": 46, "magnetic_order": "none"}, "run_times": {"this_property": ["Our DFT code, r²SCAN single point with Bader charges (19 atoms, 7×7×7 k-mesh): 38 s on 16 vCPUs (Intel Xeon)."]}}